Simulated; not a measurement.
{"material": "amorphous Ta₀.₉Al₀.₁O₂.₄ on monolayer WSe₂", "family": "amorphous insulators on monolayer channels", "design": {"channel": "WSe2", "host": "Ta", "guest": "Al", "share": 0.1, "nitrogen": 0}, "what": "one cell of amorphous Ta₀.₉Al₀.₁O₂.₄", "formula": "Al3Ta27O72", "method": "Quenched from the melt with the learned potential PET-MAD, which also gave the vibrations, and relaxed with its cell in r²SCAN (our DFT code). The gap with vibrations is from one snapshot, so its difference from the gap at rest is noisy. A gap is at Γ. It passes over one filled level for every 20 anions, and up to as many empty ones that are spread over fewer than ten atoms. The optical permittivity is from r²SCAN in VASP.", "check_against_measurements": {"summary": "This method failed its check, against 20 barriers for holes by photoemission on MoS₂ and WS₂ of one or more layers. A change of insulator was 1.31 eV off (root mean square), where 0.5 was allowed and predicting no change gives 1.28. The values were 1.0 eV off, and the worst, one each of TiO₂ and ZnO, 2.5 eV. Three changes of channel on silica were 0.95 eV off, against 0.57. Six conduction edges by internal photoemission were from 0.4 eV too low to 1.4 eV too high. These figures are from before hydrogen was tethered to the anions in the melt. The channel's gap, which the barrier for electrons subtracts, is unchecked, as are the density, the permittivity and the bonds.", "properties": {}}, "caveats": ["By our own rule, a cell is partly crystallised if its cations' strongest Bragg peak is over half a perfect crystal's. Glassy ones have 0.15 to 0.4 of it, and some lie between.", "The hybrid's gaps of these glasses can miss those of real films by about 2 eV either way. Silica's is 9.9 eV against a measured 8.9 (Afanas'ev and Stesmans, 2000)."], "quench_ps": 13.8, "partly_crystallised": false, "density_g_cm3": 6.519, "optical_permittivity_zz": 3.837, "gap_ev": {"r2scan": 3.938, "hse06": 4.848, "dielectric_dependent_pbe0": 5.715, "dielectric_dependent_pbe0_with_vibrations": 5.714}, "cations": {"Al": {"anions_around": 4.0, "median_bond_angstrom": 1.756}, "Ta": {"anions_around": 5.519, "median_bond_angstrom": 1.952}}, "largest_force_left_ev_angstrom": 0.041, "structure_from_learned_potential": {"lattice_angstrom": [[11.589, 0.0, 0.0], [0.0, 11.589, 0.0], [0.0, 0.0, 11.589]], "sites_fractional": [["O", 0.7381, 0.7549, 0.1447], ["Ta", 0.4228, 0.1163, 0.6606], ["Ta", 0.6388, 0.4927, 0.3829], ["Ta", 0.0346, 0.5575, 0.0402], ["O", 0.0622, 0.2434, 0.9088], ["O", 0.2988, 0.4227, 0.2072], ["O", 0.3197, 0.6128, 0.0864], ["Ta", 0.2143, 0.7118, 0.4842], ["Ta", 0.6424, 0.8864, 0.1636], ["O", 0.8877, 0.5743, 0.1098], ["O", 0.3095, 0.9825, 0.6245], ["O", 0.9577, 0.4632, 0.9221], ["Ta", 0.7976, 0.7643, 0.6965], ["Ta", 0.1534, 0.2994, 0.5707], ["O", 0.9425, 0.148, 0.2539], ["O", 0.2109, 0.0996, 0.8166], ["O", 0.473, 0.5813, 0.6981], ["O", 0.6222, 0.1031, 0.3713], ["Ta", 0.5719, 0.9281, 0.8449], ["O", 0.4439, 0.0202, 0.8006], ["Ta", 0.7852, 0.8573, 0.4443], ["Al", 0.1817, 0.0, 0.7071], ["O", 0.315, 0.3051, 0.9507], ["O", 0.722, 0.4462, 0.5265], ["O", 0.3004, 0.0711, 0.0376], ["O", 0.8659, 0.6283, 0.5789], ["O", 0.6433, 0.8841, 0.3468], ["O", 0.5216, 0.2291, 0.7194], ["O", 0.4907, 0.3803, 0.0784], ["Ta", 0.3785, 0.7621, 0.0947], ["O", 0.8622, 0.4094, 0.6957], ["O", 0.0945, 0.3689, 0.7105], ["Ta", 0.5168, 0.7101, 0.5824], ["O", 0.7558, 0.0012, 0.1788], ["O", 0.8425, 0.2378, 0.8369], ["O", 0.202, 0.4204, 0.4744], ["O", 0.1406, 0.2053, 0.1119], ["Ta", 0.8505, 0.306, 0.5391], ["O", 0.8668, 0.8696, 0.5877], ["O", 0.7153, 0.8691, 0.7831], ["O", 0.74, 0.2243, 0.6313], ["O", 0.3933, 0.116, 0.4858], ["Ta", 0.9234, 0.5863, 0.4329], ["O", 0.9896, 0.2339, 0.5724], ["O", 0.2007, 0.0592, 0.2827], ["O", 0.2541, 0.6554, 0.8059], ["Ta", 0.7752, 0.1231, 0.2946], ["O", 0.1155, 0.0316, 0.5738], ["O", 0.0762, 0.6816, 0.9502], ["Al", 0.7758, 0.5214, 0.6489], ["O", 0.6113, 0.9007, 0.9966], ["O", 0.4861, 0.8415, 0.495], ["Ta", 0.5179, 0.9951, 0.4371], ["O", 0.5533, 0.0326, 0.5948], ["O", 0.5045, 0.989, 0.1677], ["O", 0.4153, 0.194, 0.218], ["O", 0.4209, 0.7863, 0.9395], ["O", 0.0816, 0.6143, 0.4064], ["O", 0.9505, 0.4355, 0.4829], ["Ta", 0.099, 0.7281, 0.7814], ["O", 0.8773, 0.7498, 0.3755], ["O", 0.1313, 0.8798, 0.7838], ["O", 0.663, 0.4335, 0.2159], ["O", 0.6546, 0.0756, 0.843], ["O", 0.5077, 0.7874, 0.7464], ["Ta", 0.5438, 0.2988, 0.2169], ["Ta", 0.3525, 0.0372, 0.1897], ["Ta", 0.0941, 0.1961, 0.2644], ["O", 0.8115, 0.5327, 0.3277], ["O", 0.6811, 0.7702, 0.5567], ["O", 0.7096, 0.6256, 0.7313], ["Ta", 0.7307, 0.5896, 0.1619], ["O", 0.1986, 0.8632, 0.4391], ["O", 0.4392, 0.5226, 0.9219], ["Ta", 0.1889, 0.4922, 0.3141], ["O", 0.1691, 0.4592, 0.0039], ["Ta", 0.2109, 0.1833, 0.9547], ["O", 0.2862, 0.6193, 0.3632], ["O", 0.6401, 0.3539, 0.8736], ["Ta", 0.236, 0.0324, 0.4631], ["O", 0.672, 0.2111, 0.186], ["O", 0.283, 0.2288, 0.6347], ["Ta", 0.4118, 0.6562, 0.8216], ["O", 0.1051, 0.5652, 0.1905], ["O", 0.6538, 0.5591, 0.0245], ["O", 0.1155, 0.6952, 0.622], ["O", 0.6277, 0.6276, 0.2924], ["O", 0.2865, 0.877, 0.1509], ["O", 0.9349, 0.7282, 0.7793], ["Ta", 0.3229, 0.4482, 0.0473], ["O", 0.5445, 0.5836, 0.4849], ["O", 0.3782, 0.969, 0.3493], ["O", 0.5109, 0.7657, 0.1744], ["Ta", 0.6819, 0.2232, 0.7856], ["Ta", 0.9689, 0.3406, 0.8197], ["Al", 0.5729, 0.4493, 0.964], ["O", 0.0877, 0.3559, 0.2898], ["O", 0.3434, 0.7058, 0.5743], ["O", 0.8289, 0.008, 0.4031], ["O", 0.8, 0.2599, 0.3929], ["O", 0.5294, 0.3664, 0.366], ["O", 0.162, 0.1909, 0.4317]]}, "structure_after_r2scan": {"lattice_angstrom": [[11.585, -0.096, 0.004], [-0.096, 11.66, 0.07], [0.004, 0.07, 11.54]], "sites_fractional": [["O", 0.7385, 0.7574, 0.1449], ["Ta", 0.4227, 0.1141, 0.6611], ["Ta", 0.6392, 0.4911, 0.3829], ["Ta", 0.0347, 0.5565, 0.0395], ["O", 0.0621, 0.2415, 0.9094], ["O", 0.3008, 0.4266, 0.2094], ["O", 0.32, 0.6144, 0.0818], ["Ta", 0.2129, 0.7144, 0.4818], ["Ta", 0.6424, 0.8866, 0.1645], ["O", 0.8877, 0.5759, 0.1083], ["O", 0.3068, 0.982, 0.6263], ["O", 0.9591, 0.4611, 0.9222], ["Ta", 0.7959, 0.7626, 0.6973], ["Ta", 0.1546, 0.2996, 0.571], ["O", 0.9424, 0.1504, 0.2521], ["O", 0.2127, 0.1021, 0.8161], ["O", 0.4667, 0.5816, 0.6983], ["O", 0.6238, 0.0999, 0.3708], ["Ta", 0.5719, 0.9255, 0.8444], ["O", 0.4439, 0.0156, 0.8005], ["Ta", 0.7863, 0.8559, 0.4429], ["Al", 0.1803, 0.0018, 0.7092], ["O", 0.3156, 0.3086, 0.9495], ["O", 0.7226, 0.4455, 0.5267], ["O", 0.3008, 0.0736, 0.0373], ["O", 0.8652, 0.628, 0.5793], ["O", 0.6432, 0.8823, 0.3461], ["O", 0.5212, 0.2266, 0.7207], ["O", 0.4902, 0.381, 0.0795], ["Ta", 0.3786, 0.7634, 0.0935], ["O", 0.8635, 0.4096, 0.6968], ["O", 0.0961, 0.3664, 0.7105], ["Ta", 0.5161, 0.7056, 0.5816], ["O", 0.7547, 0.004, 0.177], ["O", 0.8414, 0.2372, 0.8415], ["O", 0.2041, 0.422, 0.4748], ["O", 0.145, 0.2093, 0.1126], ["Ta", 0.8508, 0.3068, 0.5394], ["O", 0.8673, 0.867, 0.5869], ["O", 0.7155, 0.8677, 0.7827], ["O", 0.7392, 0.226, 0.6347], ["O", 0.3923, 0.1145, 0.4857], ["Ta", 0.9225, 0.5881, 0.4329], ["O", 0.9889, 0.2343, 0.5712], ["O", 0.201, 0.0605, 0.2828], ["O", 0.2534, 0.6599, 0.8069], ["Ta", 0.7751, 0.1235, 0.2936], ["O", 0.1139, 0.0328, 0.5754], ["O", 0.0775, 0.6818, 0.9509], ["Al", 0.7761, 0.5198, 0.6499], ["O", 0.613, 0.9001, 0.9966], ["O", 0.4869, 0.8398, 0.4954], ["Ta", 0.517, 0.9916, 0.4367], ["O", 0.5514, 0.0324, 0.5944], ["O", 0.503, 0.9854, 0.1684], ["O", 0.418, 0.191, 0.2181], ["O", 0.4241, 0.7896, 0.9376], ["O", 0.0817, 0.6144, 0.4071], ["O", 0.9493, 0.4379, 0.4841], ["Ta", 0.0979, 0.7299, 0.7814], ["O", 0.877, 0.7493, 0.374], ["O", 0.1295, 0.881, 0.7863], ["O", 0.6622, 0.4353, 0.2151], ["O", 0.6537, 0.0743, 0.8439], ["O", 0.5088, 0.7845, 0.7439], ["Ta", 0.5446, 0.2985, 0.2174], ["Ta", 0.3516, 0.0357, 0.1894], ["Ta", 0.0947, 0.1977, 0.2646], ["O", 0.8121, 0.5324, 0.3265], ["O", 0.6807, 0.7689, 0.5561], ["O", 0.7067, 0.6224, 0.7297], ["Ta", 0.7313, 0.5925, 0.1605], ["O", 0.1963, 0.8654, 0.4398], ["O", 0.4408, 0.5229, 0.9221], ["Ta", 0.1903, 0.4944, 0.3146], ["O", 0.1687, 0.4587, 0.006], ["Ta", 0.2123, 0.1857, 0.9547], ["O", 0.2846, 0.6249, 0.358], ["O", 0.6388, 0.3531, 0.8761], ["Ta", 0.2352, 0.0346, 0.4642], ["O", 0.6741, 0.2142, 0.1862], ["O", 0.2829, 0.2281, 0.6329], ["Ta", 0.4109, 0.6575, 0.823], ["O", 0.1038, 0.563, 0.1913], ["O", 0.6556, 0.5605, 0.0222], ["O", 0.1153, 0.698, 0.6215], ["O", 0.6302, 0.6271, 0.2933], ["O", 0.2868, 0.8762, 0.1503], ["O", 0.9332, 0.7266, 0.7802], ["Ta", 0.3228, 0.4498, 0.0472], ["O", 0.5449, 0.5812, 0.4851], ["O", 0.3759, 0.9689, 0.3509], ["O", 0.5113, 0.7627, 0.1728], ["Ta", 0.6807, 0.2232, 0.789], ["Ta", 0.9691, 0.3389, 0.8211], ["Al", 0.5729, 0.4499, 0.9642], ["O", 0.0894, 0.3552, 0.2907], ["O", 0.3433, 0.7037, 0.5695], ["O", 0.8301, 0.0067, 0.4011], ["O", 0.7999, 0.2582, 0.3941], ["O", 0.5297, 0.3639, 0.3669], ["O", 0.1633, 0.1913, 0.4314]]}, "run_times": ["r²SCAN and HSE06 on the channel in our DFT code, 2 runs (3 to 12 atoms): 24 to 45 s each on 16 vCPUs (AMD EPYC, Intel Xeon).", "melt, quench and vibrations of the glass with PET-MAD, 6 runs (102 atoms): 797 to 1,451 s each on 4 vCPUs (AMD EPYC, Intel Xeon).", "r²SCAN relaxation of the glass in our DFT code, 6 runs (102 atoms): 92 to 294 s each on 16 vCPUs (AMD EPYC).", "levels of the glass in our DFT code, once with HSE06 and twice with dielectric-dependent PBE0, 6 runs (102 atoms): 207 to 438 s each on 16 vCPUs (AMD EPYC, Intel Xeon).", "melt and quench of the film with PET-MAD, 16 runs (128 atoms): 969 to 3,145 s each on 4 vCPUs (AMD EPYC, Intel Xeon).", "relaxation of the sheet on the film with PET-MAD and D3, 16 runs (164 atoms): 273 to 1,157 s each on 4 vCPUs (AMD EPYC, Intel Xeon).", "r²SCAN+rVV10 relaxation of the stack in our DFT code, 16 runs (164 atoms): 77 to 345 s each on 16 vCPUs (AMD EPYC, Intel Xeon)."]}